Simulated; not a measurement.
{"formula": "CaYMg2", "space_group": "P4/mmm", "property": "plasma frequency and Fermi velocity", "method": {"name": "r²SCAN", "program": "The DFT code and BoltzTraP2 26.3.1", "known_error": "In our tests on 28 metals, its plasma frequencies missed the measured ones by 13% in the median and were mostly too high, most of all in the magnets Fe and FeSn, at 1.7 and 2.6 times the measured."}, "notes": ["BoltzTraP2 interpolated the bands from 2795 irreducible k-points. The sums over the Fermi surface are at 300 K, without spin–orbit coupling. The plasma frequency is Drude's, unscreened. All electrons are taken to have one mean free path λ, which isn't calculated. Correlations that make electrons heavier are left out."], "caution": "The crystal's structure or ground state is in some doubt; see the notes after the results.", "values": {"plasma_frequency_eV": 3.49, "rms_fermi_velocity_1e5_m_per_s": 4.72, "resistivity_times_mean_free_path_1e-16_ohm_m2": 20.1, "lowest_plasma_frequency_eV": 2.9, "highest_plasma_frequency_eV": 4.44, "resistivity_times_mean_free_path_along_best_axis_1e-16_ohm_m2": 13.0, "resistivity_times_mean_free_path_along_worst_axis_1e-16_ohm_m2": 27.6}, "structure": {"cell": {"a": 5.523, "c": 3.837}, "sites": [["Ca", "1a", 0, 0, 0], ["Y", "1c", 0.5, 0.5, 0], ["Mg", "2e", 0, 0.5, 0.5]], "relaxed_in": "r²SCAN", "starting_structure": "a calculated one from the Alexandria database"}, "ground_state": {"method": "r²SCAN", "program": "dft", "energy_above_hull_meV_per_atom": 12, "magnetic_order": "none"}, "notes_on_the_results": {"notes": ["The plasma frequency is 2.90 eV in the ab plane and 4.44 along c, with a root mean square of 3.49. On their own k-mesh, these sums have 0.61 states per eV and atom at the Fermi level.", "The resistivity times λ is 27.6 × 10⁻¹⁶ Ω m² in the ab plane and 13.0 along c, with a harmonic mean of 20.1.", "The remaining notes are on the crystal's structure and ground state.", "Learned potentials relaxed some other structures of this formula and put them higher, and DFT didn't calculate them, so one may still be lower."]}, "run_times": {"this_property": ["r²SCAN single point with band energies, 7 runs (4 atoms, 350 k-points): from 6 s (bands at 180 k-points) to 12 s (bands at 320 k-points) on 4 vCPUs (AMD EPYC), summing to 62 s.", "r²SCAN single point with band energies, 2 runs (4 atoms, 350 k-points): 11 s (bands at 1,080 k-points) and 15 s (bands at 2,795 k-points) on 16 vCPUs (AMD EPYC).", "BoltzTraP2, band interpolation and Boltzmann transport, 5 runs (4 atoms, 6 bands): from 4 s (74 irreducible k-points) to 51 s (2,795 irreducible k-points) on 4 vCPUs (AMD EPYC), summing to 74 s.", "Together these used 16 vCPU-minutes."]}}